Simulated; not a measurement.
{"formula": "InI", "space_group": "Cmcm", "property": "lattice thermal conductivity", "of": {"temperature_K": 300}, "method": {"name": "the phonons' Boltzmann equation with three-phonon, four-phonon and isotope scattering, and wave-like tunnelling between branches, on forces from r²SCAN+rVV10", "program": "The DFT code, phono3py 4.13 and FourPhonon 1.3, with our own scripts for the force constants", "known_error": "In our tests near 300 K, some in PBEsol, crystals that were too anharmonic for this method or had imaginary modes came out at 0.3 to 4 times the measured value."}, "notes": ["Wavevectors q are in the reciprocal axes of the conventional cell. After ≡ comes the shortest equivalent one.", "The values leave out spin–orbit coupling.", "The remaining notes are on the crystal's structure and ground state.", "The gap of a halide in r²SCAN+rVV10 is typically 25 to 35% too narrow, by our tests."], "caution": "Some of these results are doubtful; see the notes after them.", "values": {"conductivity_W_per_m_K": null}, "structure": {"cell": {"a": 4.83, "b": 12.651, "c": 4.713}, "sites": [["In", "4c", 0, 0.0995, 0.25], ["I", "4c", 0, 0.353, 0.25]], "relaxed_in": "r²SCAN+rVV10", "starting_structure": "a measured one from the Crystallography Open Database"}, "ground_state": {"method": "r²SCAN+rVV10", "program": "dft", "energy_above_hull_meV_per_atom": 0, "magnetic_order": "none"}, "notes_on_the_results": {"notes": ["The conductivity isn't settled, since in displacements as large as thermal motion's at 300 K the cubic forces are 31.4% of the harmonic ones, and we trust force constants of the lattice at rest only up to 30%. The fitted force constants give no imaginary phonon.", "Its phonons' widths are on average 15.5% of their frequencies, counting none as over 100%, where we trust this perturbation theory only up to 8%. Without four-phonon scattering, whose calculated rates are unsure once they are so high, the mean width would be 9.6%. The solution itself came to 0.36 W/(m K), as a mean over directions. That and the figures below may be far off, and count as no values. In our tests, crystals that were too anharmonic mostly came out at 0.4 to 0.9 times their measured conductivities, but CuI at 4 times. The force constants were fitted to the forces in 128 randomly displaced supercells, with Born charges found by perturbation theory with r²SCAN.", "By direction, the solution came to 0.38 W/(m K) along a, 0.30 along b and 0.39 along c.", "The heat capacity is 1.14 MJ/(m³ K). In displacements as large as classical thermal motion's, the cubic forces are 31% of the harmonic ones. The strongest bonds set that figure, which says little of a loosely held atom. Over all the modes, most of which carry little heat, the phonons' widths are on average 15.5% of their frequencies, and would be 9.6% without four-phonon scattering. Four-phonon collisions make 32% of the scattering of those that carry the heat.", "Half of the heat is carried by phonons below 26 cm⁻¹, and nine tenths below 62, in a spectrum that reaches 110. Half is carried by free paths of over 2.8 nm, in modes that hold 2.5% of the heat capacity. Half is carried by phonons that are faster than 1.2 km/s, and half by those that live longer than 2.2 ps. These medians follow whichever modes still carry the heat, so more scattering can raise them.", "By frequency, in steps of 10 cm⁻¹ from zero, the shares of the heat are 15, 25, 16, 10, 11, 11, 5 and 2%, with 4% above 80. By branch, counted from the lowest at each wavevector, the first 6 carry 31, 14, 18, 9, 8 and 7%, and the other 6 together 14%.", "These are the 8 modes with the largest shares of the heat on this mesh of 3,570 wavevectors, each with its number of equivalent wavevectors, its frequency, speed and lifetime, and their joint share: branch 3 at q = (0, 0, 1/17), ×2, 9 cm⁻¹, 2.1 km/s, 36 ps, 2.0%; branch 3 at q = (0, 1/7, 0), ×2, 10 cm⁻¹, 2.5 km/s, 27 ps, 1.8%; branch 3 at q = (1/15, 1/7, 0), ×4, 14 cm⁻¹, 2.3 km/s, 14 ps, 1.6%; branch 3 at q = (0, 1/7, 1/17), ×4, 13 cm⁻¹, 2.3 km/s, 13 ps, 1.4%; branch 1 at q = (1/15, 0, 0), ×2, 6 cm⁻¹, 1.3 km/s, 60 ps, 1.4%; branch 3 at q = (1/15, 0, 0), ×2, 11 cm⁻¹, 2.3 km/s, 18 ps, 1.3%; branch 1 at q = (0, 1/7, 1/17), ×4, 8 cm⁻¹, 1.4 km/s, 34 ps, 1.2%; branch 1 at q = (0, 1/7, 0), ×2, 5 cm⁻¹, 1.3 km/s, 66 ps, 1.1%. The modes nearest Γ also stand for the longer waves that the mesh misses, so their shares, and those of the lowest frequencies, depend on the mesh. The four-phonon rates are sampled at random, so the lifetime and share of a mode that is scattered mostly that way can be far off.", "It would be 40% higher without four-phonon scattering, the same with one isotope of each element, and 1% lower by relaxation times, which treat every collision as resisting the flow. Tunnelling between modes gives 30% of it, or 0.11 W/(m K), which is left out of the shares of the heat above. Our own correction for the longest sound waves, which phono3py's mesh samples poorly, gives 6% of the conductivity. In grains of 100 nm, whose walls scatter every phonon, it is 0.33 W/(m K), or 92% as much. That includes 0.11 W/(m K) of tunnelling, which was calculated again with the walls' scattering added to the modes' widths. Of the heat in those grains, tunnelling aside, half is carried below 29 cm⁻¹ and nine tenths below 64, and the lowest three branches carry 58%. With tunnelling, the conductivity within such a grain is 0.36 W/(m K) along a, 0.28 along b and 0.36 along c. Tunnelling isn't calculated again for the mean values without four-phonon scattering and with one isotope of each element, but is held at 0.11 W/(m K).", "By the fitted force constants, the lowest optical mode at Γ is 21 cm⁻¹, moving the atoms mostly along a, with 97% of its kinetic energy on In; and the lowest mode of the waves that double the cell, at the zone-boundary point q = (1, 0, 0) ≡ (0, 1, 0), is 18 cm⁻¹, moving the atoms mostly along a, with 92% of its kinetic energy on In. Under 40 cm⁻¹ the fit can be off by tens of cm⁻¹, and can hide a weak instability. A mode can be low because its atoms are heavy, so these shares needn't show which atom is held most loosely.", "At 300 K its phonons are strongly damped. Heat then also shifts their frequencies, which is left out, and can change the value by a third or more.", "A separate calculation of its harmonic spectrum, by frozen waves, found no imaginary mode at its own wavevectors.", "The remaining notes are on the crystal's structure and ground state.", "Learned potentials relaxed some other structures of this formula and put them higher, and DFT didn't calculate them, so one may still be lower."]}, "run_times": {"this_property": ["Drawing of randomly displaced supercells: 1 s on 4 vCPUs (AMD EPYC).", "r²SCAN+rVV10 single point, 70 runs: from 9 s (28 atoms, 2×2×2 k-mesh) to 22 s (32 atoms, 20 k-points) on 16 vCPUs (AMD EPYC), summing to 15 min.", "r²SCAN+rVV10 single point, 62 runs: from 13 s (16 atoms, 2×2×2 k-mesh) to 29 s (24 atoms, 8 k-points) on 4 vCPUs (AMD EPYC), summing to 23 min.", "r²SCAN DFPT permittivity and Born charges with their ground state (4 atoms, 160 k-points, 720-point k-mesh for the density and further k-points of its own for the field's response): 2.4 min on 4 vCPUs (AMD EPYC).", "phono3py and FourPhonon, phonon Boltzmann transport with three-phonon scattering and randomly sampled four-phonon processes, after a fit of force constants to given forces (4 atoms, 3,570 three-phonon q-points): 5.3 min on 16 vCPUs (Intel Xeon).", "Together these used 7.1 vCPU-hours."]}}